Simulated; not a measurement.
{"formula": "Ba3NiZn3", "space_group": "C2/m", "property": "relaxed structure and formation energy", "method": {"name": "r²SCAN", "program": "dft", "known_error": "On alloys and other crystals with few anions or none in our tests, it missed measured formation enthalpies by 0.05 eV per atom and volumes by 1.5% on average. Its competing phases and elements may have used any of our builds. Put on one zero, their energies agreed within 0.13 meV per atom in nine of ten, but about one magnetic run in fifty ended in another state."}, "notes": ["A learned potential took the relaxation's first steps, and DFT finished it. No distortion of lower symmetry was looked for, except any that an order of spins or orbitals brings, so the crystal may be unstable against one.", "The hull is built from a list of measured and predicted phases of these elements, in the same method. Most of those were relaxed by a learned potential and then loosely by DFT, which in a few left the potential's cell as it was.", "In our tests the cohesive energies of 22 transition metals missed by 0.4 eV per atom on average, and a compound carries its elements' errors in proportion.", "The states at the Fermi level are averaged over about 0.1 eV.", "A label such as Ba1 counts that element's sites, in the structure's order.", "The formation energy is relative to bcc Ba, ferromagnetic fcc Ni and hcp Zn.", "Our list of phases has no other structure of this formula, so none was compared."], "structure": {"cell": {"a": 12.285, "b": 4.354, "c": 16.489, "beta": 107.88}, "sites": [["Ba", "4i", 0.0188, 0, 0.3952], ["Ba", "4i", 0.1013, 0, 0.9191], ["Ba", "4i", 0.2509, 0, 0.2467], ["Ni", "4i", 0.2846, 0, 0.6106], ["Zn", "4i", 0.2949, 0, 0.4622], ["Zn", "4i", 0.3974, 0, 0.9147], ["Zn", "4i", 0.4431, 0, 0.7519]], "relaxed_in": "r²SCAN", "before_relaxation": {"source": "a guess, made by putting other elements into a known structure and scaling its cell", "space_group": "C2/m", "cell": {"a": 12.037, "b": 4.512, "c": 16.622, "beta": 107.93}, "sites": [["Ba", "4i", 0.0216, 0, 0.3931], ["Ba", "4i", 0.1058, 0, 0.9202], ["Ba", "4i", 0.2473, 0, 0.2411], ["Ni", "4i", 0.275, 0, 0.6129], ["Zn", "4i", 0.3138, 0, 0.4623], ["Zn", "4i", 0.4028, 0, 0.9192], ["Zn", "4i", 0.4516, 0, 0.7589]]}}, "values": {"formation_energy_eV_per_atom": -0.125, "energy_above_hull_meV_per_atom": 67, "cohesive_energy_eV_per_atom": 2.29, "band_gap_eV": 0.0, "states_at_fermi_level_per_eV_per_atom": 0.63, "unenhanced_sommerfeld_coefficient_mJ_per_K2_per_mol_of_atoms": 1.49, "density_g_per_cm3": 5.28, "volume_Å3_per_atom": 29.98, "magnetic_order": "none", "dimensions_of_bonding": 3, "is_polar": false, "nearest_neighbours_Å": {"Ni–Zn": 2.49, "Zn–Zn": 2.89, "Ba–Zn": 3.23}, "neighbours": {"Ba1": "7 Zn (5 at 3.23 to 3.49 and 2 at 3.92 Å), 4 Ni (2 at 3.28, 1 at 3.70 and 1 at 4.02 Å) and 3 Ba (1 at 3.62 and 2 at 4.08 Å)", "Ba2": "7 Zn at 3.30 to 3.66 Å", "Ba3": "6 Zn at 3.23 to 3.75 Å, 2 Ni at 3.33 Å and 2 Ba at 4.08 Å", "Ni": "4 Zn (1 at 2.49, 2 at 2.53 and 1 at 2.54 Å) and 5 Ba (2 at 3.28, 2 at 3.33 and 1 at 3.70 Å)", "Zn1": "3 Ni (1 at 2.49 and 2 at 2.53 Å), 2 Zn at 2.89 Å and 6 Ba (4 at 3.23 to 3.49 and 2 at 3.92 Å)", "Zn2": "2 Zn at 2.91 and 3.15 Å and 7 Ba at 3.30 to 3.66 Å", "Zn3": "1 Ni at 2.54 Å, 1 Zn at 2.91 Å and 7 Ba at 3.23 to 3.75 Å"}, "lowest_mixture_of_other_formulas": [{"formula": "Ba2Zn", "space_group": "I4/mmm", "share_of_atoms": 0.482, "formation_energy_eV_per_atom": -0.149, "structure_is_from": "the Materials Project"}, {"formula": "BaNi2Zn3", "space_group": "Cmcm", "share_of_atoms": 0.429, "formation_energy_eV_per_atom": -0.235, "structure_is_from": "OQMD"}, {"formula": "Ba2Zn3", "space_group": "Immm", "share_of_atoms": 0.089, "formation_energy_eV_per_atom": -0.215, "structure_is_from": "Alexandria"}], "energy_above_that_mixture_meV_per_atom": 67}, "notes_on_the_results": {"notes": ["No lower state came from starting with parallel spins. The first, coarse run had moments, which died in the relaxation."]}, "run_times": {"relaxation_and_ground_state": ["The learned potential PET-OMat, first guess at the structure, which DFT may not use (14 atoms): 11 s on 4 vCPUs (AMD EPYC).", "r²SCAN single point, 2 runs (14 atoms): 19 s (90 k-points, light settings) and 44 s (25 k-points, spin-polarised) on 4 vCPUs (AMD EPYC).", "r²SCAN single point, 3 runs (14 atoms): from 10 s (225 k-points) to 16 s (90 k-points, spin-polarised, light settings) on 16 vCPUs (AMD EPYC), summing to 37 s.", "r²SCAN relaxation, 2 runs (14 atoms, 108 k-points, spin-polarised, 6 steps): 36 to 72 s each on 16 vCPUs.", "r²SCAN single point with band energies (14 atoms, 120 k-points, bands at 168 k-points): 32 s on 16 vCPUs (AMD EPYC).", "Together these used 52 vCPU-minutes."]}}